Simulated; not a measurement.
{"formula": "La3Y2", "space_group": "P-3m1", "property": "magnetic ground state among collinear orders", "method": {"name": "r²SCAN", "program": "dft", "known_error": "On metals with no moment on V to Ni or in an f shell in our tests, it told rightly whether a magnet has a net moment or is an antiferromagnet in 4 of 7, gave moments to 7 of 18 that have no magnetic order, and made weak magnets' moments several times too large. Its competing phases and elements may have used any of our builds. Put on one zero, their energies agreed within 0.13 meV per atom in nine of ten, but about one magnetic run in fifty ended in another state."}, "notes": ["The moments are spins alone, and a site's is that within a sphere whose radius is about 0.4 of its atom's shortest bond.", "A label such as La2 counts that element's sites, in the structure's order.", "r²SCAN can give a metal moments that are too large, or that the real one lacks, and can choose the wrong order."], "caution": "Some of these results are doubtful; see the notes after them.", "values": {"magnetic_order": "antiferromagnetic", "kind_of_order_is_decided_in_this_method": true, "net_moment_μB_per_formula_unit": 0.0, "site_moments_μB": {"La2": [0.07, -0.07]}, "list_of_orders": [{"order": "the ground state's order (spins opposed in none of the La2–La2 pairs at 3.71 Å, none at 3.78 Å and all at 12.12 Å)", "energy_meV_per_magnetic_atom": -59}, {"order": "spins opposed in none of the La2–La2 pairs at 3.71 Å, all at 3.78 Å and all at 12.12 Å (0.2 μB on La)", "energy_meV_per_magnetic_atom": -27}, {"order": "spins opposed in 2/3 of the La2–La2 pairs at 3.71 Å, 2/3 at 3.78 Å and 1/3 at 12.12 Å", "energy_meV_per_magnetic_atom": -18.0}, {"order": "parallel spins (0.2 μB on La)", "energy_meV_per_magnetic_atom": 0}]}, "structure": {"cell": {"a": 3.712, "c": 15.036}, "sites": [["La", "1a", 0, 0, 0], ["La", "2d", "1/3", "2/3", 0.3966], ["Y", "2d", "1/3", "2/3", 0.8015]], "relaxed_in": "r²SCAN", "starting_structure": "a calculated one from the Alexandria database"}, "ground_state": {"method": "r²SCAN", "program": "dft", "energy_above_hull_meV_per_atom": 21}, "notes_on_the_results": {"notes": ["By their coarse meshes of k-points, the list's energies can be several meV off.", "Spins are parallel out to 11.76 Å, and opposed in all of the La2–La2 pairs at 12.12 Å and in none at 12.33 Å. The spins form (001) layers 3.1 to 11.9 Å apart, two up and two down.", "This is the lowest state found from nine collinear starts. The list's distances and energies, per magnetic atom, are from rougher runs with fewer k-points, on the structure relaxed from parallel spins. With the full k-points, this state lies 59 meV per magnetic atom below parallel spins. Relaxing the crystal in its magnetic order failed or led to another order, so its structure is not its own minimum. The list leaves out the state without moments, which lies at +21. The atoms that count as magnetic here are 2/3 of the La."]}}